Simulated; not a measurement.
{"formula": "In2Te2Se", "space_group": "Cc", "property": "Seebeck coefficient against doping and temperature", "of": {"carriers": "holes"}, "method": {"name": "Boltzmann equation at a constant relaxation time, on r²SCAN's bands with spin–orbit coupling and without rVV10", "program": "The DFT code and BoltzTraP2 26.3.1"}, "notes": ["BoltzTraP2 interpolated the bands from 164 k-points that symmetry leaves distinct, and misses further points near the edges by about 2 meV.", "Each mass is that of one parabolic band with as many holes and the same conductivity or Seebeck coefficient.", "The values without an axis are for grains of all orientations side by side. In so low a symmetry the axes are the conductivity's principal ones, which are found anew at each doping and temperature.", "While one sign of carrier conducts, the coefficient depends on how the relaxation time changes with energy, and not on its length. The second set of values has scattering in proportion to the density of states, which in doped crystals missed measurements by more, nearly always falling short, and sometimes had the wrong sign.", "Doping only moves the Fermi level in the static crystal's bands, which is crude at 10²¹ per cm³. Phonon drag and polarons are left out, and whether the crystal can be so doped or so heated isn't calculated.", "The remaining notes are on the crystal's structure and ground state.", "The gap in r²SCAN+rVV10 is typically 20 to 30% too narrow, by our tests.", "With spin–orbit coupling a gap in r²SCAN+rVV10 is usually too narrow, so it needn't be nearer the real one than the gap without."], "caution": "Some of these results are doubtful; see the notes after them.", "structure": {"cell": {"a": 7.445, "b": 12.829, "c": 7.536, "beta": 109.44}, "sites": [["In", "4a", 0, 0.0895, 0], ["In", "4a", 0.046, 0.2575, 0.5094], ["Te", "4a", 0.1494, 0.2773, 0.9034], ["Te", "4a", 0.1939, 0.076, 0.3937], ["Se", "4a", 0.1397, 0.4185, 0.3629]], "relaxed_in": "r²SCAN+rVV10", "starting_structure": "a calculated one, made by putting other elements into a structure from the Materials Project or the Crystallography Open Database and relaxing it with the learned potential PET-OMat"}, "values": {"net_doping_per_cm3": [1e+18, 1e+19, 1e+20, 1e+21], "seebeck_coefficient_microvolt_per_K": {"300 K": [428, 243, 116, 39], "600 K": [571, 376, 203, 75], "900 K": [644, 450, 262, 106]}, "seebeck_coefficient_with_scattering_by_density_of_states_microvolt_per_K": {"300 K": [334, 151, 41, -2], "600 K": [459, 265, 104, 10], "900 K": [511, 341, 160, 29]}, "seebeck_coefficient_by_axis_microvolt_per_K": {"best conducting": {"300 K": [420, 233, 102, 34], "600 K": [553, 358, 186, 83], "900 K": [627, 432, 246, 112]}, "second": {"300 K": [429, 246, 124, 44], "600 K": [581, 386, 214, 65], "900 K": [656, 461, 273, 95]}, "third": {"300 K": [469, 282, 141, 39], "600 K": [604, 408, 224, 78], "900 K": [661, 471, 279, 114]}}, "conductivity_over_relaxation_time_1e18_per_ohm_m_s": {"300 K": [0.051, 0.48, 3.7, 26], "600 K": [0.037, 0.37, 3.3, 24], "900 K": [0.03, 0.3, 2.8, 21]}, "conductivity_over_relaxation_time_by_axis_1e18_per_ohm_m_s": {"best conducting": {"300 K": [0.084, 0.78, 5.5, 31], "600 K": [0.055, 0.54, 4.6, 28], "900 K": [0.041, 0.4, 3.7, 25]}, "second": {"300 K": [0.051, 0.47, 3.8, 31], "600 K": [0.039, 0.38, 3.6, 28], "900 K": [0.033, 0.33, 3.2, 24]}, "third": {"300 K": [0.017, 0.17, 1.8, 16], "600 K": [0.018, 0.18, 1.8, 14], "900 K": [0.016, 0.16, 1.6, 13]}}, "undoped_seebeck_coefficient_microvolt_per_K": {"600 K": -596, "900 K": -420}, "undoped_seebeck_coefficient_with_scattering_by_density_of_states_microvolt_per_K": {"600 K": -954, "900 K": -636}, "undoped_seebeck_coefficient_by_axis_microvolt_per_K": {"best conducting": {"600 K": -430, "900 K": -610}, "second": {"600 K": -753, "900 K": -298}, "third": {"600 K": -634, "900 K": -335}}, "undoped_conductivity_over_relaxation_time_1e18_per_ohm_m_s": {"600 K": 3.5e-05, "900 K": 0.0032}, "undoped_conductivity_over_relaxation_time_by_axis_1e18_per_ohm_m_s": {"best conducting": {"600 K": 3.9e-05, "900 K": 0.0034}, "second": {"600 K": 3.4e-05, "900 K": 0.0033}, "third": {"600 K": 3.2e-05, "900 K": 0.0028}}, "undoped_carriers_of_each_sign_per_cm3": {"600 K": 200000000000000.0, "900 K": 2.4e+16}, "fermi_level_below_the_valence_band_top_eV": {"300 K": [-0.06, 0.0, 0.1, 0.3], "600 K": [-0.2, -0.08, 0.06, 0.28], "900 K": [-0.37, -0.19, 0.0, 0.25]}, "conductivity_mass_in_electron_masses": {"300 K": [0.55, 0.59, 0.77, 1.1], "600 K": [0.76, 0.77, 0.85, 1.2], "900 K": [0.94, 0.95, 1.0, 1.4]}, "seebeck_mass_in_electron_masses": {"300 K": [0.6, 0.64, 0.93, 1.3], "600 K": [0.91, 0.93, 1.1, 1.3], "900 K": [1.1, 1.1, 1.2, 1.3]}, "highest_power_factor_over_relaxation_time_1e10_W_per_m_K2_s": {"300 K": 5.9, "600 K": 17, "900 K": 26}, "doping_at_that_power_factor_per_cm3": {"300 K": 3e+20, "600 K": 4e+20, "900 K": 5e+20}, "seebeck_coefficient_at_that_power_factor_microvolt_per_K": {"300 K": 79, "600 K": 128, "900 K": 153}, "with_a_coefficient_of_at_least_100_microvolt_per_K": {"highest_power_factor_over_relaxation_time_1e10_W_per_m_K2_s": {"300 K": 5.4}, "doping_at_that_power_factor_per_cm3": {"300 K": 2e+20}, "seebeck_coefficient_at_that_power_factor_microvolt_per_K": {"300 K": 101}}, "gap_of_these_bands_eV": 1.17}, "ground_state": {"method": "r²SCAN+rVV10", "program": "dft", "energy_above_hull_meV_per_atom": 11, "magnetic_order": "none"}, "notes_on_the_results": {"notes": ["The bands have a gap of 1.17 eV, against a gap of 1.33 eV without spin–orbit coupling.", "Within 0.3 eV of their top, the valence bands have maxima at Γ (one valley) and at Γ (one valley, 0.12 eV lower).", "The undoped values hang on the gap, and the coefficient above all on the assumption that electrons and holes have the same relaxation time. At 600 and 900 K they hold only for a perfect crystal, since a real one's defects can outnumber so few carriers. At 600 K the coefficient can be tens of μV/K off, since the sums count no state over 18 kT from the Fermi level. At 300 K the gap is too wide for the sums to give them.", "The highest power factor is sought among the dopings of 10¹⁷ to 10²¹ per cm³ that give the coefficient the carriers' own sign, and leave the Fermi level within 0.5 eV of the gap. At 300 K its coefficient is under 100 μV/K in size, so the carriers' own conduction of heat would leave a poor thermoelectric."], "on_the_method": {"known_error": "In our only tests with gaps over 1 eV in r²SCAN, on three oxides and TiCoSb, whose gaps reach 2.2 eV, it fell short of all 14 measured coefficients, typically by a third."}}, "run_times": {"this_property": ["r²SCAN single point, 2 runs (10 atoms): 18 s (3×3×3 k-mesh) and 29 s (5×5×5 k-mesh) on 4 vCPUs.", "r²SCAN single point with band energies, 2 runs (10 atoms, 3×3×3 k-mesh): 8 s (bands at 5 k-points) and 52 s (bands at 76 k-points) on 4 vCPUs.", "r²SCAN+SOC single point with band energies, 4 runs (10 atoms, 3×3×3 k-mesh): from 18 s (bands at 5 k-points) to 84 s (bands at 94 k-points) on 16 vCPUs (AMD EPYC), summing to 3.2 min.", "BoltzTraP2, band interpolation and Boltzmann transport (10 atoms, 18 bands, 164 irreducible k-points): 26 s on 4 vCPUs (AMD EPYC).", "BoltzTraP2, band interpolation and search for valleys (10 atoms, 18 bands, 164 irreducible k-points): 16 s on 4 vCPUs (AMD EPYC).", "Together these used 61 vCPU-minutes."]}}